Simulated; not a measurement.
{"material": "amorphous Sb₂₈Ge₂₃P₁₄Te₃₅", "nominal_atomic_percent": {"Ge": 23.0, "P": 14.0, "Sb": 28.0, "Te": 35.0}, "how_its_cells_were_made": "A learned potential (a NEP) cooled 6 melts of about 100 atoms (starting temperature 1200 K) at 0.7 K/ps, under 0.3 GPa, and another, PET-MAD, annealed them. VASP, in r²SCAN+rVV10 without spin, then relaxed each glass's atoms and volume at 0 K. The melts were cooled under a load, which was chosen to bring six trial glasses near their measured densities. So fast a quench leaves more disorder than a real glass has, and the composition may really crystallise or unmix.", "cell": "Number 3 of 6. One cell's values scatter about the glass's.", "atoms_in_the_cell": {"Ge": 23, "P": 14, "Sb": 28, "Te": 35}, "structure": {"method": "A learned potential's quench, last relaxed in r²SCAN+rVV10 by our DFT code.", "cubic_cell_side_angstrom": 14.401, "positions_angstrom": {"Ge": [[6.85, 5.85, 10.19], [8.28, 11.08, 13.29], [1.22, 7.48, 12.96], [11.94, 10.64, 4.77], [3.85, 0.72, 13.32], [2.51, 13.56, 0.36], [6.22, 0.23, 12.46], [10.77, 7.24, 4.52], [9.09, 11.06, 10.91], [6.85, 11.73, 9.99], [3.58, 5.69, 8.4], [3.67, 9.8, 0.78], [7.49, 1.1, 9.34], [14.26, 2.25, 0.52], [0.69, 5.84, 5.73], [0.32, 10.84, 0.28], [14.37, 3.79, 12.9], [5.2, 8.82, 13.36], [7.34, 8.02, 11.38], [14.04, 13.8, 2.45], [13.68, 8.99, 5.43], [9.9, 0.44, 8.91], [12.34, 8.19, 1.16]], "P": [[1.05, 3.01, 2.46], [2.42, 11.35, 13.91], [12.94, 7.58, 3.64], [5.96, 13.9, 10.17], [0.24, 14.35, 0.28], [14.23, 5.78, 3.54], [14.25, 11.43, 2.52], [2.04, 8.51, 2.02], [1.01, 3.64, 6.47], [12.23, 10.62, 2.43], [13.86, 2.43, 5.43], [0.38, 8.5, 0.57], [6.64, 2.05, 7.32], [13.6, 3.63, 3.54]], "Sb": [[4.86, 12.4, 6.76], [11.74, 2.77, 1.57], [0.32, 0.02, 11.3], [11.75, 2.44, 8.81], [8.32, 4.06, 6.66], [9.84, 11.85, 2.18], [6.24, 4.54, 14.11], [5.44, 0.57, 5.42], [11.71, 8.83, 12.71], [10.71, 4.79, 12.32], [5.67, 6.86, 1.38], [0.62, 11.61, 8.64], [2.95, 6.07, 2.17], [3.25, 8.55, 11.47], [9.61, 14.37, 6.28], [6.65, 0.61, 1.11], [3.74, 14.17, 8.87], [8.11, 3.09, 1.37], [7.08, 6.47, 3.87], [12.23, 13.06, 6.01], [11.08, 12.85, 10.3], [1.22, 0.99, 4.07], [4.33, 2.95, 8.05], [1.95, 9.54, 5.18], [13.75, 7.33, 7.56], [7.43, 9.14, 7.39], [3.59, 3.4, 5.32], [5.42, 11.19, 2.31]], "Te": [[12.55, 5.31, 0.19], [9.55, 4.23, 9.49], [9.4, 13.3, 14.15], [0.55, 4.12, 8.85], [2.29, 2.06, 11.64], [5.23, 9.85, 9.08], [8.6, 6.47, 13.3], [9.59, 5.89, 2.65], [9.41, 8.74, 9.65], [7.73, 12.12, 7.39], [12.92, 11.32, 12.85], [9.81, 2.36, 13.56], [2.15, 5.21, 13.91], [2.7, 12.15, 10.63], [3.44, 13.24, 2.83], [12.43, 1.83, 11.6], [6.53, 2.65, 11.24], [3.25, 6.37, 5.37], [5.72, 11.47, 12.88], [11.6, 0.05, 2.97], [13.6, 7.27, 11.3], [11.67, 11.16, 8.11], [10.58, 2.61, 5.73], [1.96, 8.73, 7.98], [8.69, 9.51, 0.94], [5.33, 9.6, 4.6], [1.61, 12.28, 6.05], [6.39, 3.76, 4.16], [4.29, 5.88, 11.12], [7.59, 14.24, 3.76], [0.13, 0.15, 8.47], [9.51, 9.59, 4.69], [6.18, 6.4, 7.63], [4.29, 2.37, 0.99], [10.8, 6.31, 6.88]]}}, "density": {"method": "The volume that VASP's r²SCAN+rVV10 gave after the learned potential's quench.", "known_error": "It was about 4% under the measured density in 32 chalcogenide glasses and films.", "g_per_cm3": 5.55}, "thermal_conductivity": {"method": "Calculated by the harmonic theory of Allen and Feldman, in r²SCAN+rVV10 without spin, by our plane-wave PAW DFT code. That relaxed the cell's atoms again at its volume, to 0.003 eV/Å, and found its force constants by perturbation theory, at 300 eV and Γ. They were interpolated to 4×4×4 wavevectors. The long-ranged forces of the Born charges are left out in this cell, where the filled and empty levels at that k-point, which may be a defect's, lie within 0.5 eV, and the levels there are smeared by 0.05 eV. A mode's diffusivity sums its couplings to the others by the heat flux, and we gave that sum's delta function a Gaussian's standard deviation of 0.35 meV, which is four spacings of the lower half of the modes. The modes have Bose–Einstein statistics, and the structure is frozen at every temperature. Anharmonicity, the long free paths of sound waves, any electrons' heat and a film's interfaces are left out.", "known_error": "It usually reads low, and it failed its check on changes. For about 35 chalcogenide glasses and films at room temperature, it gave a median of about 0.75 of the measured value, and 0.6 to 1.15 for eight in ten. Most bulk selenides read about 0.7, as did Ge₂Sb₂Te₅, the best-measured film, while one laboratory's films and two Te-rich glasses mostly read high. It followed the changes among bulk Ge–Ga–Se glasses, but among like tellurides it did worse than assuming none. Other temperatures are unchecked, and many such glasses soften or crystallise below 600 K.", "at_300_k_w_per_m_k": 0.169, "along_x_y_and_z_at_300_k_w_per_m_k": [0.162, 0.178, 0.166], "by_temperature_w_per_m_k": {"100 K": 0.156, "150 K": 0.164, "200 K": 0.167, "250 K": 0.168, "300 K": 0.169, "400 K": 0.17, "500 K": 0.17, "600 K": 0.17}}, "run_times": ["r²SCAN+rVV10 relaxation, perturbation theory and Allen–Feldman sums in our DFT code (100 atoms): 901 s on 16 vCPUs (AMD EPYC)."]}